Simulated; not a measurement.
{"formula": "CsRbPtS2", "space_group": "Imm2", "property": "effective masses", "method": {"name": "r²SCAN+rVV10 without spin–orbit coupling or phonons, as the bare bands' conductivity masses, averaged over each edge's carriers at 300 K", "program": "The DFT code and BoltzTraP2 26.3.1", "known_error": "In our tests against HSE06 with spin–orbit coupling, r²SCAN's mean masses were 8% off for the electrons of 12 semiconductors and 13% off for the holes of nine, which were mostly too light."}, "notes": ["A carrier's mass is the harmonic mean over directions.", "The distance to the next band is the least at one k-point, among the states within 0.1 eV of the edge.", "Coordinates of k are in the reciprocal axes of the conventional cell.", "The remaining notes are on the crystal's structure and ground state.", "The gap in r²SCAN+rVV10 is typically 20 to 30% too narrow, by our tests."], "structure": {"cell": {"a": 3.664, "b": 7.371, "c": 10.079}, "sites": [["Cs", "2a", 0, 0, 0], ["Rb", "2a", 0, 0, 0.3828], ["Pt", "2b", 0, 0.5, 0.1888], ["S", "4d", 0, 0.206, 0.6892]], "relaxed_in": "r²SCAN+rVV10", "starting_structure": "a calculated one from the Open Quantum Materials Database"}, "values": {"electron_mass_mₑ": 1.1, "electron_masses_by_direction_mₑ": {"along a": 0.55, "along b": 1.5, "along c": 6.3}, "electron_density_of_states_mass_mₑ": 3.8, "effective_density_of_conduction_states_at_300_K_per_cm3": 1.8e+20, "conduction_bottom_at": "near k = (0.27, 0.53, 0)", "distance_to_the_next_conduction_band_eV": 1.54, "hole_mass_mₑ": 1.2, "hole_masses_by_direction_mₑ": {"along a": 0.82, "along b": 1.1, "along c": 2.9}, "hole_density_of_states_mass_mₑ": 1.4, "effective_density_of_valence_states_at_300_K_per_cm3": 4e+19, "valence_top_at": "Γ", "distance_to_the_next_valence_band_eV": 1.07}, "ground_state": {"method": "r²SCAN+rVV10", "program": "dft", "energy_above_hull_meV_per_atom": 10, "magnetic_order": "none"}, "run_times": {"this_property": ["r²SCAN+rVV10 single point with band energies, 2 runs (5 atoms, 81 k-points): 10 s (bands at 1 k-point) and 23 s (bands at 76 k-points) on 4 vCPUs (Intel Xeon).", "r²SCAN+rVV10 single point with band energies, 4 runs (5 atoms, 81 k-points): from 5 s (bands at 247 k-points) to 18 s (bands at 291 k-points) on 16 vCPUs, summing to 37 s.", "BoltzTraP2, band interpolation and Boltzmann transport (5 atoms, 2 bands, 574 irreducible k-points): 7 s on 4 vCPUs (AMD EPYC).", "Together these used 13 vCPU-minutes."]}}